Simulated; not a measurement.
{"formula": "Ti3Au2Ga", "space_group": "P4/mmm", "property": "orbital make-up of the electronic states", "method": {"name": "r²SCAN, with Löwdin's projections of the states", "program": "our DFT code", "known_error": "In our tests on 61 crystals, our DFT code and VASP agreed within 0.05 eV on a centre and 1 point on a share nine times in ten, but another choice of orbitals often changes a share by 10 to 60% of itself, and typically moves a centre by 0.1 eV, or by 0.3 for an early metal's d and 0.7 for a metal's p."}, "notes": ["Our DFT code projects the states on free atoms' orbitals, made orthogonal by Löwdin's method, and our own script averages over energy, so counts and shares are approximate.", "A shell's centre is the mean energy of the middle 80% of its filled states, over all its element's atoms, and its marks are the means around their 10% and 90% points. Its count includes its share of the bonds, so a formally empty shell has one too.", "Energies are from the Fermi level, and states are counted down to −12 eV, or −17 for Ti 3d, Ga 4s and Ga 4p. A shell may have gaps between its marks, so its centre is a mean and needn't be a level. Weight in a distant band can pull a mark far out, and the centre too.", "Densities of states are of both spins, and are converged to about 5%, except beside narrow peaks and in dips. Those at the Fermi level are averaged over about 0.1 eV, so beside a steep edge they take in its tail.", "The rest of the states lies in shells that aren't named, such as most elements' outer s, or in no orbital, as between the atoms. Most metals' empty p shells aren't projected on, so their neighbours' counts and shares take in part of that weight.", "These states are calculated without spin–orbit coupling, which would split Au 5d.", "The remaining notes are on the crystal's structure and ground state.", "r²SCAN can give a metal moments that are too large, or that the real one lacks, and can choose the wrong order."], "caution": "The crystal's structure or ground state is in some doubt; see the notes after the results.", "structure": {"cell": {"a": 2.898, "c": 11.777}, "sites": [["Ti", "1a", 0, 0, 0], ["Ti", "2g", 0, 0, 0.3393], ["Au", "2h", 0.5, 0.5, 0.1691], ["Ga", "1d", 0.5, 0.5, 0.5]], "relaxed_in": "r²SCAN", "starting_structure": "a calculated one from the Alexandria database"}, "values": {"filled_shells": {"Ti 3d": {"electrons_per_atom": 2.9, "centre_eV": -1.75, "lower_mark_eV": -5.5, "upper_mark_eV": -0.3}, "Au 5d": {"electrons_per_atom": 9.6, "centre_eV": -5.28, "lower_mark_eV": -6.5, "upper_mark_eV": -3.5}, "Ga 4s": {"electrons_per_atom": 1.1, "centre_eV": -6.95, "lower_mark_eV": -9.5, "upper_mark_eV": -3.3}, "Ga 4p": {"electrons_per_atom": 2.5, "centre_eV": -3.23, "lower_mark_eV": -7.4, "upper_mark_eV": -1.2}}, "states_at_the_fermi_level_per_eV_per_atom": 0.56, "mean_states_per_eV_per_atom_in_ranges_from_the_fermi_level": {"−1.5 to 0 eV": 0.75, "−0.3 to 0 eV": 0.62, "0 to 0.3 eV": 0.58, "0 to 1.5 eV": 0.94}, "shares_at_the_fermi_level_percent": {"Ti 3d": 75, "Au 5d": 7, "Ga 4p": 4, "the rest": 13}, "states_at_the_fermi_level_per_eV_per_atom_of_its_element": {"Ti 3d": 0.85, "Au 5d": 0.12, "Ga 4s": 0.015, "Ga 4p": 0.13}}, "ground_state": {"method": "r²SCAN", "program": "our DFT code", "energy_above_hull_meV_per_atom": 31, "magnetic_order": "ferrimagnetic", "kind_of_order_is_decided_in_this_method": false}, "notes_on_the_results": {"notes": ["Within 1.5 eV of the Fermi level the density of states, per eV and atom and averaged over about 0.1 eV, is highest (1.36) at +1.45 eV. Within 1.5 eV of the Fermi level it is lowest (0.55) at +0.10 eV.", "The remaining notes are on the crystal's structure and ground state.", "The magnetic order is undecided, since the lowest states are too close to rank with confidence."]}, "run_times": {"this_property": ["Our DFT code, r²SCAN single point with density of states (6 atoms, 432 k-points, 3,174-point k-mesh for the density of states, spin-polarised): 34 s on 16 vCPUs (AMD EPYC)."]}}